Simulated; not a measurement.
{"formula": "La4Au3O4Cl", "space_group": "Amm2", "property": "Mössbauer parameters", "of": {"nucleus": "197Au"}, "method": {"name": "r²SCAN", "program": "dft", "known_error": "Those of linear gold(I) were 11 to 38% too small, and those of square-planar gold(III) up to 1.9 mm/s off, most of all where the measured one is near zero."}, "notes": ["Spin–orbit coupling is left out, which can move the gradients at and beside Au. In our tests it moved some heavy elements' by next to nothing, and Bi's in Bi₂Se₃ by over half.", "The line was fitted to shifts from −1.47 to +2.45 mm/s, so one outside that range may be further off.", "The remaining notes are on the crystal's structure and ground state.", "In our tests on compounds of Rh, Ir, Pd, Pt or Au with oxygen or a halogen, the gap in r²SCAN was typically 30 to 50% narrower than HSE06's, which may itself be too wide.", "With spin–orbit coupling a gap in r²SCAN is usually too narrow, so it needn't be nearer the real one than the gap without."], "values": {"sites": {"Au1": {"isomer_shift_mm_per_s": null, "quadrupole_splitting_mm_per_s": 0.86, "Vzz_1e21_V_per_m2": 7.6, "asymmetry": 0.67, "Vzz_axis": "along c (towards a neighbouring La)"}, "Au2": {"isomer_shift_mm_per_s": null, "quadrupole_splitting_mm_per_s": 1.55, "Vzz_1e21_V_per_m2": 14.1, "asymmetry": 0.47, "Vzz_axis": "at 85° to its shortest bond (to Au)"}}}, "structure": {"cell": {"a": 4.101, "b": 8.195, "c": 14.738}, "sites": [["La", "2a", 0, 0, 0], ["La", "2a", 0, 0, 0.4864], ["La", "4e", 0.5, 0.2452, 0.6577], ["Au", "2a", 0, 0, 0.7812], ["Au", "4e", 0.5, 0.2119, 0.8761], ["O", "2b", 0.5, 0, 0.0813], ["O", "2b", 0.5, 0, 0.5695], ["O", "4d", 0, 0.2441, 0.576], ["Cl", "2a", 0, 0, 0.2592]], "relaxed_in": "r²SCAN", "starting_structure": "a calculated one, made by putting other elements into a structure from the Materials Project or the Crystallography Open Database and relaxing it with the learned potential PET-OMat"}, "ground_state": {"method": "r²SCAN", "program": "dft", "energy_above_hull_meV_per_atom": 30, "magnetic_order": "none"}, "notes_on_the_results": {"notes": ["The parameters are for atoms at rest. Velocities are for the γ ray of 77.3 keV. The splitting has the sign of eQVzz, for the ground level's tabulated quadrupole moment Q of +547 mb (Stone, IAEA, INDC(NDS)-0833, 2021). A site's number counts its element's sites in the structure's order.", "At Au1 the isomer shift comes out as +7.11 mm/s.", "At Au2 the isomer shift comes out as +7.95 mm/s.", "By Löwdin's projections in the DFT code, Au1's d orbitals hold 9.76 electrons, and dxy + dx²−y² − (dxz + dyz)/2 − dz² is +0.01, with z along the axis of Vzz; Au2's d orbitals hold 9.76 electrons, and dxy + dx²−y² − (dxz + dyz)/2 − dz² is +0.02, with z along the axis of Vzz. These counts move charge from anions to cations, so they compare only between sites with like neighbours, and to about 0.03 electron. A positive imbalance makes Vzz more positive, but uneven p orbitals, which aren't counted, often outweigh it.", "The isomer shift is against a source in Pt, from the density at the nucleus by a straight line that is fitted to the measured shifts of 12 sites. It misses those by nearly a fifth of their range, so the shift isn't given as a value."]}, "run_times": {"this_property": ["r²SCAN single point with electric field gradients (12 atoms, 168 k-points): 24 s on 4 vCPUs (Intel Xeon).", "r²SCAN single point (12 atoms, 168 k-points): 41 s on 4 vCPUs (Intel Xeon).", "Together these used 4.3 vCPU-minutes."]}}